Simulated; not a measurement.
{"formula": "Hf6BAs2", "space_group": "P-62m", "property": "Bader charges", "method": {"name": "r²SCAN, with Bader's analysis of the density", "program": "our DFT code", "known_error": "In our tests on over 100 crystals, our DFT code's and VASP's mean charges of an element differed by 0.01 e in the median, and by about 0.3 e at most, in perchlorates, where our DFT code's match a calculation with all the electrons."}, "notes": ["Sites are numbered by element in the order of the structure's list, and are given only where an element's atoms differ by 0.05 e or more.", "A Bader charge is not an oxidation state: in a salt it's usually smaller, and in an alloy it also counts how the atoms share the space.", "Our own script averages the atoms' charges, and gives any maximum of the density on a bond between two like atoms of a non-metal or metalloid to those atoms.", "Electrons between the atoms, as in an electride, count as an atom's unless the density has a maximum there.", "The values leave out spin–orbit coupling."], "values": {"mean_charges_e": {"Hf": 0.95, "B": -1.93, "As": -1.87}, "charges_of_unlike_sites_e": {"Hf1": 0.98, "Hf2": 0.91}, "mean_basin_volumes_Å3": {"Hf": 16.5, "B": 15.3, "As": 23.3}}, "structure": {"cell": {"a": 7.192, "c": 3.598}, "sites": [["Hf", "3f", 0.4045, 0, 0], ["Hf", "3g", 0.7615, 0, 0.5], ["B", "1a", 0, 0, 0], ["As", "2d", "1/3", "2/3", 0.5]], "relaxed_in": "r²SCAN", "starting_structure": "a calculated one from the Open Quantum Materials Database"}, "ground_state": {"method": "r²SCAN", "program": "our DFT code", "energy_above_hull_meV_per_atom": 10, "magnetic_order": "none"}, "run_times": {"this_property": ["Our DFT code, r²SCAN single point with Bader charges (9 atoms, 686 k-points): 58 s on 4 vCPUs (AMD EPYC)."]}}